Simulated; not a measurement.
{"material": "amorphous Ti₀.₉Hf₀.₁O₂ on monolayer MoS₂", "family": "amorphous insulators on monolayer channels", "design": {"channel": "MoS2", "host": "Ti", "guest": "Hf", "share": 0.1, "nitrogen": 0}, "what": "one periodic stack of amorphous Ti₀.₉Hf₀.₁O₂ and monolayer MoS₂, with two interfaces", "formula": "Hf4Mo12Ti34H8O80S24", "method": "A stack is periodic, with one perfect trigonal prismatic sheet of 12 formula units between the two faces of a film of the insulator. The film was melted and quenched alone by the learned potential PET-MAD, with every mass set to 25 u, and four hydrogens on each face, which extra anions balance (two H₂O in an oxide). Restraints kept it within 21 Å, the anions apart, and each hydrogen on an anion near its face. That potential, with D3's dispersion, laid the sheet on the film and set the stack's height. Then r²SCAN+rVV10 relaxed its atoms for up to about eight steps at Γ, and r²SCAN at one other k-point lined up the sheet and the film's middle by the potentials at their atoms. The insulator's edges are medians over 6 cells of the glass alone, which PET-MAD quenched and r²SCAN relaxed. They are from PBE0 with 1/ε∞ of exact exchange, in one snapshot of PET-MAD's zero-point and 300 K vibrations. The sheet is cut from the 2H crystal, as r²SCAN+rVV10 relaxes that. Its edges are the free sheet's in HSE06, each moved as spin–orbit coupling moves r²SCAN's. The code is our DFT code, but for the crystal, the spin–orbit shifts and the glass's ε∞, which are VASP's.", "check_against_measurements": {"summary": "This method failed its check, against 20 barriers for holes by photoemission on MoS₂ and WS₂ of one or more layers. A change of insulator was 1.31 eV off (root mean square), where 0.5 was allowed and predicting no change gives 1.28. The values were 1.0 eV off, and the worst, one each of TiO₂ and ZnO, 2.5 eV. Three changes of channel on silica were 0.95 eV off, against 0.57. Six conduction edges by internal photoemission were from 0.4 eV too low to 1.4 eV too high. These figures are from before hydrogen was tethered to the anions in the melt. The channel's gap, which the barrier for electrons subtracts, is unchecked, as are the density, the permittivity and the bonds.", "properties": {}}, "caveats": ["The barriers rest on the dipoles of the film's faces, which the potential and the assumed amount of hydrogen set, and the standard errors leave that out. The potential feels no long-range field, and nothing keeps a film unpolarised. So a stack's barriers are for the film's middle, between faces whose own can differ by 2 eV. An insulator that is grown on a sheet may meet it quite differently, and its screening of the sheet's gap isn't included.", "A stack has a gap if r²SCAN gives it over 0.3 eV at its one k-point. The others are averaged in, and the mean is unsound if they are the majority.", "By our own rule, a cell is partly crystallised if its cations' strongest Bragg peak is over half a perfect crystal's. Glassy ones have 0.15 to 0.4 of it, and some lie between.", "The hybrid's gaps of these glasses can miss those of real films by about 2 eV either way. Silica's is 9.9 eV against a measured 8.9 (Afanas'ev and Stesmans, 2000).", "The quick quench leaves defects in some films, such as molecules of water, or silicon with under four anions."], "against_photoemission": "This very pair wasn't compared. In the check's TiO₂ on monolayer MoS₂, the barrier for holes is within 0.1 eV of one group's measured value. In the check's TiO₂ on multilayer MoS₂, the barrier for holes is 2.49 eV above one group's measured value. Those two groups' measurements conflict by about 2.5 eV, once the calculated change with thickness is allowed for. This design may miss by another amount.", "this_stack": {"electron_barrier_ev": 0.569, "hole_barrier_ev": 2.014, "r2scan_gap_at_one_k_point_ev": 1.91}, "mean_of_all_stacks": {"electron_barrier_ev": 0.544, "hole_barrier_ev": 2.038, "percent_with_a_gap": 100.0}, "partly_crystallised": false, "strongest_bragg_peak_of_the_cations": 0.217, "closest_pair_across_without_hydrogen": {"atoms": "S–O", "angstrom": 2.83}, "hydrogens_on_no_anion": 0, "oxygens_with_two_or_more_hydrogens": 1, "quench_ps": 15.0, "structure_from_learned_potential": {"lattice_angstrom": [[11.0, 0.0, 0.0], [-5.5, 9.526, 0.0], [0.0, 0.0, 24.071]], "sites_fractional": [["Mo", 0.1726, 0.6927, 0.0608], ["S", 0.8389, 0.3562, 0.9985], ["S", 0.8397, 0.3571, 0.1267], ["Mo", 0.3378, 0.0222, 0.0627], ["S", 0.0039, 0.6906, 0.997], ["S", 0.0066, 0.691, 0.1264], ["Mo", 0.1723, 0.1898, 0.0622], ["S", 0.8387, 0.8568, 0.9979], ["S", 0.8395, 0.8575, 0.1273], ["Mo", 0.3406, 0.5237, 0.061], ["S", 0.0053, 0.1887, 0.9976], ["S", 0.0059, 0.1905, 0.1267], ["Mo", 0.505, 0.8563, 0.0621], ["S", 0.1724, 0.5235, 0.9967], ["S", 0.1739, 0.5269, 0.1235], ["Mo", 0.5055, 0.3566, 0.0625], ["S", 0.1722, 0.0232, 0.9978], ["S", 0.1716, 0.0237, 0.127], ["Mo", 0.6728, 0.6913, 0.0628], ["S", 0.3396, 0.3554, 0.9972], ["S", 0.3385, 0.3575, 0.1266], ["Mo", 0.8387, 0.0226, 0.0624], ["S", 0.5076, 0.6914, 0.9973], ["S", 0.5046, 0.6899, 0.1267], ["Mo", 0.6714, 0.1888, 0.0627], ["S", 0.34, 0.8585, 0.997], ["S", 0.3382, 0.8558, 0.1265], ["Mo", 0.839, 0.5242, 0.0623], ["S", 0.5038, 0.1881, 0.9987], ["S", 0.505, 0.1896, 0.1273], ["Mo", 0.0051, 0.8571, 0.0623], ["S", 0.6721, 0.5255, 0.9986], ["S", 0.6726, 0.524, 0.1273], ["Mo", 0.0056, 0.3558, 0.0617], ["S", 0.6723, 0.0233, 0.9979], ["S", 0.6715, 0.0223, 0.127], ["Ti", 0.9667, 0.2741, 0.707], ["O", 0.0974, 0.5759, 0.6655], ["O", 0.8841, 0.6535, 0.5912], ["Ti", 0.6122, 0.0738, 0.4976], ["Ti", 0.5594, 0.5953, 0.6026], ["O", 0.3172, 0.1727, 0.5442], ["O", 0.7598, 0.072, 0.3241], ["O", 0.3969, 0.985, 0.377], ["O", 0.029, 0.7726, 0.6893], ["O", 0.4329, 0.9681, 0.7317], ["O", 0.1335, 0.9608, 0.4178], ["Ti", 0.2269, 0.0027, 0.5878], ["O", 0.8969, 0.4412, 0.4919], ["O", 0.406, 0.3628, 0.7236], ["O", 0.1998, 0.2603, 0.7916], ["Ti", 0.7726, 0.4135, 0.3448], ["O", 0.3568, 0.4948, 0.6037], ["O", 0.6232, 0.5636, 0.6643], ["O", 0.4795, 0.0982, 0.8326], ["O", 0.8442, 0.4694, 0.2766], ["O", 0.1646, 0.3761, 0.6979], ["Ti", 0.2951, 0.4812, 0.4529], ["O", 0.5735, 0.2131, 0.5222], ["O", 0.046, 0.9319, 0.6084], ["Ti", 0.0571, 0.7657, 0.3941], ["Ti", 0.7171, 0.2147, 0.6367], ["O", 0.4761, 0.9262, 0.2932], ["O", 0.6737, 0.1015, 0.4281], ["O", 0.1483, 0.445, 0.241], ["O", 0.7946, 0.8117, 0.8589], ["O", 0.7412, 0.8252, 0.4365], ["Ti", 0.9414, 0.9461, 0.4325], ["O", 0.9019, 0.7916, 0.3802], ["Ti", 0.6832, 0.916, 0.587], ["O", 0.8042, 0.4862, 0.7006], ["Hf", 0.96, 0.3367, 0.5488], ["O", 0.2116, 0.5651, 0.3812], ["Ti", 0.4883, 0.3094, 0.5033], ["Ti", 0.5502, 0.7715, 0.4488], ["O", 0.7637, 0.1426, 0.5527], ["Hf", 0.6202, 0.0735, 0.7851], ["Ti", 0.5956, 0.0538, 0.3548], ["Ti", 0.5891, 0.3956, 0.6968], ["O", 0.9619, 0.9617, 0.5069], ["Ti", 0.7827, 0.503, 0.5336], ["O", 0.1248, 0.523, 0.5664], ["O", 0.5784, 0.2586, 0.6531], ["O", 0.3393, 0.7658, 0.5831], ["O", 0.8455, 0.5784, 0.8118], ["O", 0.0968, 0.3994, 0.4685], ["Ti", 0.8915, 0.8193, 0.5565], ["O", 0.4258, 0.3425, 0.8485], ["O", 0.6354, 0.231, 0.3375], ["Ti", 0.433, 0.3705, 0.3539], ["O", 0.6941, 0.7405, 0.5553], ["O", 0.4155, 0.9459, 0.4896], ["O", 0.5773, 0.5882, 0.7927], ["Ti", 0.9491, 0.6028, 0.6546], ["O", 0.6396, 0.478, 0.357], ["O", 0.2842, 0.3811, 0.3883], ["O", 0.1659, 0.025, 0.7284], ["O", 0.0729, 0.2851, 0.3159], ["O", 0.346, 0.6811, 0.6936], ["O", 0.4978, 0.8241, 0.3874], ["O", 0.1737, 0.8606, 0.5394], ["Ti", 0.9207, 0.198, 0.3577], ["O", 0.5203, 0.5909, 0.4295], ["Ti", 0.5047, 0.8671, 0.6888], ["O", 0.2967, 0.5417, 0.7948], ["O", 0.7487, 0.274, 0.823], ["O", 0.3962, 0.4547, 0.2977], ["O", 0.2386, 0.1948, 0.6393], ["O", 0.6283, 0.9126, 0.7397], ["O", 0.2919, 0.9468, 0.6454], ["O", 0.7589, 0.2056, 0.7166], ["Ti", 0.7651, 0.6953, 0.802], ["O", 0.859, 0.6848, 0.4934], ["Ti", 0.2588, 0.6031, 0.6188], ["O", 0.1913, 0.7413, 0.7629], ["O", 0.6125, 0.8989, 0.5129], ["O", 0.8273, 0.8018, 0.7406], ["Ti", 0.2554, 0.2999, 0.5738], ["O", 0.5857, 0.4558, 0.5623], ["Ti", 0.3298, 0.7673, 0.3414], ["O", 0.692, 0.9991, 0.8442], ["Ti", 0.2782, 0.7837, 0.5125], ["O", 0.8195, 0.3986, 0.5914], ["O", 0.6108, 0.0158, 0.6332], ["O", 0.905, 0.3544, 0.3783], ["Hf", 0.9623, 0.9291, 0.6876], ["O", 0.9002, 0.5702, 0.3941], ["O", 0.5566, 0.7662, 0.63], ["Ti", 0.1961, 0.5855, 0.746], ["O", 0.9221, 0.2746, 0.6357], ["O", 0.1316, 0.6952, 0.4501], ["Ti", 0.3157, 0.0855, 0.3909], ["O", 0.9971, 0.4278, 0.7585], ["Ti", 0.3958, 0.4453, 0.795], ["O", 0.9905, 0.1194, 0.714], ["O", 0.967, 0.1091, 0.4101], ["O", 0.664, 0.4481, 0.4683], ["O", 0.8388, 0.9356, 0.6204], ["O", 0.4233, 0.2489, 0.4291], ["O", 0.0838, 0.2469, 0.5588], ["Ti", 0.2342, 0.9019, 0.7178], ["O", 0.6535, 0.3601, 0.9062], ["Ti", 0.2391, 0.4631, 0.3198], ["O", 0.3378, 0.1892, 0.3295], ["Ti", 0.5532, 0.2813, 0.8425], ["O", 0.1572, 0.771, 0.336], ["Hf", 0.7268, 0.6268, 0.4224], ["O", 0.3618, 0.6644, 0.4811], ["Ti", 0.8256, 0.4255, 0.7763], ["Ti", 0.2094, 0.235, 0.711], ["O", 0.3246, 0.6548, 0.2896], ["O", 0.6149, 0.3499, 0.7676], ["Ti", 0.0249, 0.4978, 0.4311], ["O", 0.3453, 0.3923, 0.5029], ["H", 0.5192, 0.8929, 0.267], ["H", 0.0922, 0.3518, 0.2258], ["H", 0.1994, 0.5098, 0.2111], ["H", 0.9297, 0.557, 0.2705], ["H", 0.7597, 0.8782, 0.8549], ["H", 0.7404, 0.3587, 0.9061], ["H", 0.7183, 0.0531, 0.8779], ["H", 0.2018, 0.1923, 0.8162]]}, "structure_after_r2scan": {"lattice_angstrom": [[11.0, 0.0, 0.0], [-5.5, 9.526, 0.0], [0.0, 0.0, 24.071]], "sites_fractional": [["Mo", 0.1835, 0.7446, 0.0749], ["S", 0.8502, 0.4093, 0.0113], ["S", 0.8509, 0.4101, 0.1404], ["Mo", 0.3495, 0.0759, 0.0771], ["S", 0.0158, 0.7438, 0.0105], ["S", 0.0169, 0.743, 0.1405], ["Mo", 0.1838, 0.2434, 0.0761], ["S", 0.85, 0.9098, 0.0109], ["S", 0.8497, 0.9095, 0.1409], ["Mo", 0.3517, 0.5768, 0.075], ["S", 0.0169, 0.2424, 0.011], ["S", 0.0165, 0.2433, 0.1407], ["Mo", 0.5164, 0.9094, 0.0757], ["S", 0.184, 0.5769, 0.0102], ["S", 0.1857, 0.5794, 0.1382], ["Mo", 0.5167, 0.4095, 0.0763], ["S", 0.1839, 0.0765, 0.0115], ["S", 0.1823, 0.0763, 0.1414], ["Mo", 0.6837, 0.743, 0.0758], ["S", 0.3507, 0.4089, 0.0108], ["S", 0.3501, 0.4107, 0.1408], ["Mo", 0.8498, 0.0761, 0.076], ["S", 0.5181, 0.7438, 0.0104], ["S", 0.517, 0.7429, 0.1406], ["Mo", 0.6828, 0.2427, 0.0762], ["S", 0.3508, 0.9116, 0.0108], ["S", 0.3495, 0.9084, 0.141], ["Mo", 0.85, 0.5765, 0.0756], ["S", 0.514, 0.2409, 0.0125], ["S", 0.517, 0.2432, 0.1418], ["Mo", 0.0163, 0.9098, 0.076], ["S", 0.6827, 0.5755, 0.0109], ["S", 0.6841, 0.5766, 0.1409], ["Mo", 0.017, 0.4097, 0.0754], ["S", 0.6833, 0.0766, 0.011], ["S", 0.6828, 0.0757, 0.1409], ["Ti", 0.9706, 0.2755, 0.7078], ["O", 0.0983, 0.5731, 0.6629], ["O", 0.8901, 0.6186, 0.5865], ["Ti", 0.603, 0.0427, 0.4932], ["Ti", 0.5729, 0.6058, 0.6004], ["O", 0.3126, 0.1554, 0.5437], ["O", 0.7669, 0.0515, 0.3179], ["O", 0.3897, 0.9436, 0.3648], ["O", 0.0282, 0.7764, 0.6886], ["O", 0.4345, 0.9725, 0.7268], ["O", 0.1277, 0.9205, 0.4039], ["Ti", 0.2109, 0.9797, 0.5813], ["O", 0.8763, 0.3938, 0.4913], ["O", 0.4068, 0.3672, 0.7195], ["O", 0.2148, 0.267, 0.7901], ["Ti", 0.7613, 0.3785, 0.3404], ["O", 0.3644, 0.4923, 0.5971], ["O", 0.6352, 0.5752, 0.6616], ["O", 0.4736, 0.1019, 0.8316], ["O", 0.8375, 0.4419, 0.2738], ["O", 0.1663, 0.382, 0.6944], ["Ti", 0.3011, 0.4663, 0.4424], ["O", 0.5616, 0.1821, 0.5163], ["O", 0.0295, 0.9174, 0.6031], ["Ti", 0.0477, 0.7242, 0.384], ["Ti", 0.7013, 0.2136, 0.6461], ["O", 0.4882, 0.9028, 0.2826], ["O", 0.6586, 0.0637, 0.4237], ["O", 0.097, 0.4604, 0.252], ["O", 0.7572, 0.7824, 0.8591], ["O", 0.7415, 0.802, 0.4325], ["Ti", 0.9391, 0.9163, 0.4216], ["O", 0.8906, 0.7536, 0.3734], ["Ti", 0.7105, 0.9246, 0.5836], ["O", 0.8068, 0.4798, 0.6992], ["Hf", 0.9441, 0.3035, 0.5528], ["O", 0.2532, 0.5594, 0.3703], ["Ti", 0.4697, 0.2695, 0.4911], ["Ti", 0.5509, 0.7576, 0.4436], ["O", 0.7724, 0.103, 0.5393], ["Hf", 0.6099, 0.0692, 0.7858], ["Ti", 0.598, 0.0197, 0.3475], ["Ti", 0.594, 0.4095, 0.7011], ["O", 0.9789, 0.934, 0.4945], ["Ti", 0.7544, 0.4657, 0.5352], ["O", 0.1134, 0.4962, 0.5641], ["O", 0.5658, 0.2617, 0.6595], ["O", 0.327, 0.7467, 0.5758], ["O", 0.8481, 0.5757, 0.8088], ["O", 0.105, 0.3864, 0.4558], ["Ti", 0.9184, 0.7872, 0.5426], ["O", 0.444, 0.3634, 0.8491], ["O", 0.6237, 0.1966, 0.3342], ["Ti", 0.4246, 0.3355, 0.3378], ["O", 0.7406, 0.7591, 0.5624], ["O", 0.399, 0.9161, 0.4819], ["O", 0.5915, 0.5752, 0.7749], ["Ti", 0.955, 0.6072, 0.6564], ["O", 0.6258, 0.4448, 0.3519], ["O", 0.297, 0.3611, 0.3774], ["O", 0.1757, 0.0312, 0.7245], ["O", 0.0805, 0.2674, 0.3048], ["O", 0.3488, 0.6812, 0.6871], ["O", 0.5095, 0.8067, 0.3771], ["O", 0.1477, 0.8307, 0.5346], ["Ti", 0.9319, 0.1796, 0.3484], ["O", 0.5185, 0.5756, 0.4275], ["Ti", 0.5087, 0.8682, 0.6827], ["O", 0.3103, 0.5491, 0.7906], ["O", 0.7446, 0.2682, 0.8253], ["O", 0.3895, 0.4194, 0.2816], ["O", 0.2272, 0.1926, 0.6362], ["O", 0.6249, 0.9133, 0.7362], ["O", 0.2827, 0.9338, 0.6394], ["O", 0.7593, 0.2095, 0.7221], ["Ti", 0.7682, 0.6925, 0.7991], ["O", 0.8446, 0.6436, 0.4881], ["Ti", 0.253, 0.5874, 0.6138], ["O", 0.197, 0.7411, 0.7582], ["O", 0.5968, 0.865, 0.5097], ["O", 0.8433, 0.8191, 0.7441], ["Ti", 0.2594, 0.2946, 0.5678], ["O", 0.5941, 0.4581, 0.5613], ["Ti", 0.3373, 0.7406, 0.331], ["O", 0.656, 0.9746, 0.8456], ["Ti", 0.2653, 0.7543, 0.5047], ["O", 0.781, 0.347, 0.5865], ["O", 0.6128, 0.0254, 0.6292], ["O", 0.8994, 0.3232, 0.3734], ["Hf", 0.9678, 0.9369, 0.6863], ["O", 0.882, 0.5315, 0.3908], ["O", 0.5635, 0.7715, 0.6231], ["Ti", 0.2033, 0.5862, 0.7417], ["O", 0.911, 0.2636, 0.6372], ["O", 0.1144, 0.657, 0.4443], ["Ti", 0.3081, 0.0438, 0.3776], ["O", 0.0025, 0.4293, 0.7583], ["Ti", 0.4038, 0.4484, 0.7927], ["O", 0.0016, 0.1281, 0.7185], ["O", 0.9748, 0.0843, 0.3989], ["O", 0.643, 0.4157, 0.4644], ["O", 0.8403, 0.9713, 0.6343], ["O", 0.4072, 0.1971, 0.422], ["O", 0.0846, 0.2339, 0.5538], ["Ti", 0.2394, 0.9046, 0.714], ["O", 0.6554, 0.3561, 0.9109], ["Ti", 0.2472, 0.449, 0.3087], ["O", 0.3287, 0.1507, 0.3175], ["Ti", 0.5604, 0.2858, 0.8454], ["O", 0.1499, 0.7234, 0.3282], ["Hf", 0.7159, 0.5961, 0.4171], ["O", 0.3545, 0.6446, 0.4734], ["Ti", 0.8257, 0.4177, 0.7769], ["Ti", 0.2141, 0.2385, 0.7073], ["O", 0.3366, 0.6337, 0.2754], ["O", 0.6171, 0.3453, 0.7688], ["Ti", 0.994, 0.4561, 0.4335], ["O", 0.344, 0.3677, 0.4943], ["H", 0.5325, 0.8705, 0.2564], ["H", 0.0426, 0.369, 0.2343], ["H", 0.1518, 0.5291, 0.2231], ["H", 0.9389, 0.4966, 0.2682], ["H", 0.7245, 0.8508, 0.8554], ["H", 0.7362, 0.3449, 0.9159], ["H", 0.6564, 0.0072, 0.8828], ["H", 0.2105, 0.1953, 0.8143]]}, "definitions": "The barrier for holes is the channel's valence edge less the insulator's, and that for electrons is the insulator's conduction edge less the channel's. By our own rule, the glass's valence edge passes over one filled level for every 20 anions, which in oxides usually puts it 0.2 to 0.7 eV under the highest, and with nitrogen can put it further. Its conduction edge passes over up to as many empty levels that are spread over fewer than ten atoms.", "run_times": ["r²SCAN and HSE06 on the channel in our DFT code, 2 runs (3 to 12 atoms): 8 to 30 s each on 16 vCPUs (AMD EPYC, Intel Xeon).", "melt, quench and vibrations of the glass with PET-MAD, 6 runs (102 atoms): 2,514 to 2,715 s each on 4 vCPUs (AMD EPYC).", "r²SCAN relaxation of the glass in our DFT code, 6 runs (102 atoms): 183 to 696 s each on 16 vCPUs (AMD EPYC, Intel Xeon).", "levels of the glass in our DFT code, once with HSE06 and twice with dielectric-dependent PBE0, 6 runs (102 atoms): 294 to 531 s each on 16 vCPUs (AMD EPYC, Intel Xeon).", "melt and quench of the film with PET-MAD, 16 runs (126 atoms): 794 to 2,657 s each on 4 vCPUs (AMD EPYC, Intel Xeon).", "relaxation of the sheet on the film with PET-MAD and D3, 16 runs (162 atoms): 258 to 628 s each on 4 vCPUs (AMD EPYC, Intel Xeon).", "r²SCAN+rVV10 relaxation of the stack in our DFT code, 16 runs (162 atoms): 73 to 143 s each on 16 vCPUs (AMD EPYC, Intel Xeon)."]}